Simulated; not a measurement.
{"material": "amorphous Ta₀.₇B₀.₃O₂.₂ on 4H-SiC", "family": "amorphous insulators on GaN and silicon carbide", "design": {"channel": "4H-SiC", "host": "Ta", "guest": "B", "share": 0.3, "nitrogen": 0}, "what": "band alignment of amorphous Ta₀.₇B₀.₃O₂.₂ on 4H-SiC(0001)", "method": "The line-up is the mean of 10 stacks in r²SCAN, and the insulator's edges are the median of 6 vibrating cells in dielectric-dependent PBE0. All were quenched with the learned potential PET-MAD. The channel's edges are HSE06's, with spin–orbit coupling. The code is our DFT code, but for the channel's lattice and spin–orbit shift and the permittivity, which are VASP's. The interfaces are abrupt, with no interlayer. A stack has a gap if r²SCAN gives it over 0.3 eV at its one k-point. The others are averaged in, and the barriers are unsound if they are the majority. The optical permittivity is from r²SCAN in VASP.", "check_against_measurements": {"summary": "Barriers for holes were compared with 18 photoemission values from three groups, mostly of simple oxides on GaN. A change of insulator within one group's values was 0.63 eV off, against 1.03 eV for predicting no change, but among the metal oxides alone it was hardly better than predicting no change. Barriers for electrons failed the same check (1.6 eV off, no better than no change), and oxynitrides, the interface's own dipole and the other properties are unchecked.", "properties": {"barrier for holes": {"bar": "missed, with an error in a change of 0.63 eV, where 0.5 was allowed and predicting no change gives 1.03", "least_change_taken_as_resolved": "0.65 eV"}}, "failed": {"barrier for electrons": "an error in a change of 1.63 eV, against a bar of 0.50 and 1.60 for predicting no change"}}, "known_limit": "Against 12 measured cases on GaN and SiC, ten of this method's conduction edges were within about 0.8 eV, as often high as low. MgO's was about 3 eV too low, and that of an oxide of Al and Ti 1.5 eV too high. So a change in the barrier for electrons between insulators was no better than predicting none.", "caveats": ["By our own rule, a cell is partly crystallised if its cations' strongest Bragg peak is over half a perfect crystal's. Glassy ones have 0.15 to 0.4 of it, and some lie between.", "The hybrid's gaps of these glasses can miss those of real films by about 2 eV either way. Silica's is 9.9 eV against a measured 8.9 (Afanas'ev and Stesmans, 2000), and MgO's barriers on GaN are 2.3 eV for holes and 0.1 for electrons, against a measured 1.2 and 2.8 (Supardan and colleagues, 2019)."], "percent_of_stacks_with_a_gap": 100.0, "channel_gap_ev": 3.137, "values": {"electron_barrier_ev": 0.545, "hole_barrier_ev": 2.321, "insulator_gap_ev": 6.003, "density_g_cm3": 5.853, "optical_permittivity": 3.497}, "standard_errors_of_sampling": {"electron_barrier_ev": 0.099, "hole_barrier_ev": 0.119, "insulator_gap_ev": 0.098, "density_g_cm3": 0.079, "optical_permittivity": 0.073}, "partly_crystallised_but_counted_with_the_rest": {"stacks": "0 of 10", "cells_of_the_glass": "0 of 6"}, "definitions": "The barrier for holes is the channel's valence edge less the insulator's, and that for electrons is the insulator's conduction edge less the channel's. By our own rule, the glass's valence edge passes over one filled level for every 20 anions, which in oxides usually puts it 0.2 to 0.7 eV under the highest, and with nitrogen can put it further. Its conduction edge passes over up to as many empty levels that are spread over fewer than ten atoms.", "run_times": ["r²SCAN and HSE06 on the channel's crystal in our DFT code (8 atoms): 8 s on 16 vCPUs (Intel Xeon).", "melt, quench and vibrations of the glass with PET-MAD, 6 runs (96 atoms): 1,229 to 2,830 s each on 4 vCPUs (AMD EPYC, Intel Xeon).", "r²SCAN relaxation of the glass in our DFT code, 6 runs (96 atoms): 150 to 1,438 s each on 16 vCPUs (AMD EPYC, Intel Xeon).", "levels of the glass in our DFT code, once with HSE06 and twice with dielectric-dependent PBE0, 6 runs (96 atoms): 156 to 413 s each on 16 vCPUs (AMD EPYC, Intel Xeon).", "melt and quench of the insulator on the channel with PET-MAD, 10 runs (276 atoms): 571 to 1,566 s each on 16 vCPUs (AMD EPYC, Intel Xeon).", "r²SCAN relaxation of the stack in our DFT code, 10 runs (372 atoms): 154 to 785 s each on 16 vCPUs (AMD EPYC, Intel Xeon)."]}